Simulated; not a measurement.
{"formula": "Ba3Al3As5", "space_group": "R-3c", "property": "point defect", "of": {"defect": "C on As's site", "site": ["As", "36f", 0.0633, 0.1988, 0.3117]}, "method": {"name": "HSE06 supercell at one k-point, with the atoms held where r²SCAN+rVV10 left them after a search in PBEsol, and corrected for its size", "program": "VASP 6.6.1, with our DFT code for the band gap and the permittivities, and pydefect 0.10.1 for the correction", "known_error": "Only two deep acceptors' levels were checked, which were 0.06 and 0.13 eV deeper than measured; it binds localised holes less deeply than our study in r²SCAN, by up to 2 eV in the widest gaps."}, "notes": ["Only the nearest neighbours are listed, so longer bonds may be left out.", "The remaining notes are on the crystal's structure and ground state.", "The gap in r²SCAN+rVV10 is typically 20 to 30% too narrow, by our tests."], "caution": "Some of these results are doubtful; see the notes after them.", "structure": {"cell": {"a": 14.969, "c": 29.713}, "sites": [["Ba", "6a", 0, 0, 0.25], ["Ba", "12c", 0, 0, 0.1017], ["Ba", "36f", 0.0243, 0.472, 0.3272], ["Al", "18e", 0.271, 0, 0.25], ["Al", "36f", 0.0315, 0.4767, 0.0489], ["As", "18e", 0.6306, 0, 0.25], ["As", "36f", 0.0393, 0.2237, 0.9313], ["As", "36f", 0.0633, 0.1988, 0.3117]], "relaxed_in": "r²SCAN+rVV10", "starting_structure": "a measured one from the Crystallography Open Database"}, "values": {"host_band_gap_eV": 1.95, "stable_charges": [0, -1], "further_charges_may_be_stable": true, "transition_levels": [{"charges": "0/-1", "above_valence_band_eV": null, "below_conduction_band_eV": null}]}, "ground_state": {"method": "r²SCAN+rVV10", "program": "our DFT code", "energy_above_hull_meV_per_atom": 0, "magnetic_order": "none"}, "notes_on_the_results": {"notes": ["Charges from +1 to −1 were calculated, in a supercell of 66 atoms whose images lie 13.1 Å apart. There, at one mean-value k-point, away from Γ, VASP relaxed twelve defect structures with PBEsol, and then, with r²SCAN+rVV10, the best at each charge that the defect held. A relaxation stops, often at its first step in the second functional, once it is predicted to gain under 4 meV more in the first or 8 meV in the second, and that gain is counted. One that runs out of steps may have up to 50 meV left. The size correction (after Kumagai and Oba) uses a static permittivity of 16.1. Of three sites it is on the one that is lowest at a charge of −1, by 0.34 and 0.66 eV in PBEsol. Its other charges were started only there, and on another site its levels may differ.", "VASP then ran HSE06 on two of the defect's structures and on the perfect cell, with the atoms held. Those are the states that were stable in r²SCAN or might become so, and the hybrid hasn't tested any other charge. The valence-band top is the perfect cell's highest level, moved by r²SCAN's step from its k-point to the true top, and the gap of 1.9 eV is HSE06's by our DFT code.", "As the Fermi level rises through the gap, the defect's charge goes from 0 to −1. (0/−1) isn't settled: at a charge of 0, the study in r²SCAN, with self-interaction taken out, traps its hole, and the hybrid binds it less than that study does, and by under 0.6 eV if at all, on a structure from that study. It isn't known whether the defect can turn positive.", "Counting from the valence-band top, the study from r²SCAN+rVV10's energies, in the same gap, has (0/−1) at 0.33 eV. That study's energy at a charge of 0 isn't plain r²SCAN's, whose self-interaction tends to spread a carrier. The trapped hole's energy is taken from its orbital, as calculated in the same structure without that carrier.", "At a charge of −1, it has 3 Al at 1.98 to 2.03 Å and 2 Ba at 3.00 to 3.40 Å, where As had 3 Al at 2.49 to 2.56 Å and 2 Ba at 3.21 to 3.51 Å, and lies 0.5 Å off the site.", "With self-interaction taken out, the study in r²SCAN traps a hole 0.33 eV from the valence-band top, at a charge of 0. Methods can differ by half an eV or more on such a carrier, even on one structure.", "These further numbers aren't settled. A state at a charge of 0 isn't counted, since a carrier is bound less than in r²SCAN with its self-interaction taken out. If it is counted, then by HSE06's own states, at 0 and −1, (0/−1) lies 0.25 eV above the valence-band top. The energy of so spread a hole depends on the cell. At its one k-point, the perfect crystal's highest filled level lies 0.05 eV below the valence-band top, and the hole gains up to 0.07 eV by exchange with itself.", "No starting structure put a second hole into the first one's distortion, so a state with two may lie lower than any here, which would deepen its level or add one."]}, "run_times": {"this_property": ["Our DFT code, r²SCAN single point, 2 runs (66 atoms): 17 s (9 k-points) and 25 s (3×3×3 k-mesh) on 16 vCPUs (AMD EPYC).", "Our DFT code, r²SCAN single point with band energies, 3 runs (66 atoms): from 31 s (16 k-points, bands at 4 k-points) to 75 s (9 k-points, bands at 25 k-points) on 16 vCPUs (AMD EPYC), summing to 2.9 min.", "Our DFT code, HSE06 single point (66 atoms, 4 k-points): 9.6 min on 32 vCPUs (AMD EPYC).", "Our DFT code, r²SCAN DFPT Γ-point phonons, permittivity and Born charges with their ground state (66 atoms, 2×2×2 k-mesh, further k-points of its own for the field's response): 7.6 min on 16 vCPUs (AMD EPYC).", "pydefect, finite-size charge corrections, 17 runs: 2 to 5 s each on 4 vCPUs, summing to 55 s.", "Its runs, timed or not, include those on the perfect crystal, and the semilocal search for the defect's structures."]}}